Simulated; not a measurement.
{"formula": "BaNiIrZn", "space_group": "R3m", "property": "relaxed structure and formation energy", "method": {"name": "r²SCAN", "program": "dft", "known_error": "On alloys and other crystals with few anions or none in our tests, it missed measured formation enthalpies by 0.05 eV per atom and volumes by 1.5% on average. Its competing phases and elements may have used any of our builds. Put on one zero, their energies agreed within 0.13 meV per atom in nine of ten, but about one magnetic run in fifty ended in another state."}, "notes": ["A learned potential took the relaxation's first steps, and DFT finished it. No distortion of lower symmetry was looked for, except any that an order of spins or orbitals brings, so the crystal may be unstable against one.", "The values with spin–orbit coupling rest on a further run, with no atom moved. All the others leave it out.", "The hull is built from a list of measured and predicted phases of these elements, in the same method. Most of those were relaxed by a learned potential and then loosely by DFT, which in a few left the potential's cell as it was.", "In our tests the cohesive energies of 22 transition metals missed by 0.4 eV per atom on average, and a compound carries its elements' errors in proportion.", "The states at the Fermi level are averaged over about 0.1 eV.", "The formation energy is relative to bcc Ba, ferromagnetic fcc Ni, fcc Ir and hcp Zn.", "Our list of phases has no other structure of this formula, so none was compared."], "structure": {"cell": {"a": 4.278, "c": 16.535}, "sites": [["Ba", "3a", 0, 0, 0], ["Ni", "3a", 0, 0, 0.1846], ["Ir", "3a", 0, 0, 0.5048], ["Zn", "3a", 0, 0, 0.8133]], "relaxed_in": "r²SCAN", "before_relaxation": {"source": "a calculated one from the Alexandria database", "space_group": "R3m", "cell": {"a": 4.324, "c": 16.674}, "sites": [["Ba", "3a", 0, 0, 0], ["Ni", "3a", 0, 0, 0.1868], ["Ir", "3a", 0, 0, 0.5068], ["Zn", "3a", 0, 0, 0.8124]]}}, "values": {"formation_energy_eV_per_atom": -0.238, "energy_above_hull_meV_per_atom": 49, "cohesive_energy_eV_per_atom": 4.06, "band_gap_eV": 0.0, "states_at_fermi_level_per_eV_per_atom": 0.6, "unenhanced_sommerfeld_coefficient_mJ_per_K2_per_mol_of_atoms": 1.4, "density_g_per_cm3": 8.62, "volume_Å3_per_atom": 21.84, "magnetic_order": "none", "formation_energy_with_spin_orbit_eV_per_atom": -0.232, "band_gap_with_spin_orbit_eV": 0.0, "states_at_fermi_level_with_spin_orbit_per_eV_per_atom": 0.62, "dimensions_of_bonding": 3, "is_polar": true, "nearest_neighbours_Å": {"Ni–Ir": 2.48, "Ir–Zn": 2.5, "Ba–Ni": 3.05}, "neighbours": {"Ba": "4 Ni (1 at 3.05 and 3 at 3.49 Å), 4 Zn (1 at 3.09 and 3 at 3.46 Å) and 6 Ir (3 at 3.64 and 3 at 3.76 Å)", "Ni": "3 Ir at 2.48 Å, 3 Zn at 2.55 Å and 4 Ba (1 at 3.05 and 3 at 3.49 Å)", "Ir": "3 Ni at 2.48 Å, 3 Zn at 2.50 Å and 6 Ba (3 at 3.64 and 3 at 3.76 Å)", "Zn": "3 Ir at 2.50 Å, 3 Ni at 2.55 Å and 4 Ba (1 at 3.09 and 3 at 3.46 Å)"}, "lowest_mixture_of_other_formulas": [{"formula": "NiZn", "space_group": "P4/mmm", "share_of_atoms": 0.5, "formation_energy_eV_per_atom": -0.254, "structure_is_from": "the Materials Project"}, {"formula": "Ba8Ir7", "space_group": "P-6m2", "share_of_atoms": 0.417, "formation_energy_eV_per_atom": -0.312, "structure_is_from": "our own calculations"}, {"formula": "BaIr2", "space_group": "P4_332", "share_of_atoms": 0.083, "formation_energy_eV_per_atom": -0.362, "structure_is_by_analogy": true}], "energy_above_that_mixture_meV_per_atom": 49}, "notes_on_the_results": {"notes": ["No lower state came from starting with parallel or opposed spins. The first, coarse run had moments, which died in the relaxation."]}, "run_times": {"relaxation_and_ground_state": ["The learned potential PET-OMat, first guess at the structure, which DFT may not use (4 atoms): 10 s on 4 vCPUs (AMD EPYC).", "r²SCAN single point, 7 runs: from 8 s (4 atoms, 448 k-points, light settings) to 32 s (8 atoms, 256 k-points, spin-polarised, light settings) on 4 vCPUs (AMD EPYC), summing to 1.7 min.", "r²SCAN single point, 2 runs (8 atoms, spin-polarised, light settings): 11 s (256 k-points) and 19 s (224 k-points) on 16 vCPUs (AMD EPYC).", "r²SCAN relaxation, 2 runs (4 atoms, 500 k-points, spin-polarised, 6 steps): 29 to 39 s each on 4 vCPUs (AMD EPYC).", "r²SCAN relaxation (4 atoms, 2,560 k-points, 5 steps): 15 s on 16 vCPUs (AMD EPYC).", "r²SCAN single point with band energies (4 atoms, 675 k-points, bands at 264 k-points): 26 s on 4 vCPUs (AMD EPYC).", "r²SCAN single point with density of states (4 atoms, 1,568 k-points): 31 s on 4 vCPUs (AMD EPYC).", "r²SCAN+SOC single point with density of states (4 atoms, 1,568 k-points): 28 s on 16 vCPUs (AMD EPYC).", "Together these used 35 vCPU-minutes."]}}